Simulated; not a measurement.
{"formula": "CsNpNbO6", "space_group": "Imma", "property": "refractive index and optical absorption", "method": {"name": "r²SCAN by independent particles, moved to HSE06's gap, without excitons, local fields, phonons or spin–orbit coupling", "program": "dft", "known_error": "We have no test on magnets, and in our tests on 54 other crystals with direct gaps over 1.2 eV, it missed the refractive index measured below the gap by 3% on average."}, "notes": ["In a magnet one shift for all transitions is crude, and those within an ion's own shell, which colour many such crystals, are missing. With Np, spin–orbit coupling could lower the edge by anything from almost nothing to about 1.2 eV, and no value from this spectrum is corrected for that. If p, d or f levels of Np form a band edge, spin–orbit coupling mixes them, which can brighten a weak or forbidden transition, though not one that parity forbids. r²SCAN misplaces the f levels of Np, so the transitions from or to them are unreliable.", "Spin–orbit coupling, which is left out, splits a partly filled f shell, and may change the gap and this spectrum markedly.", "The onsets share the error of HSE06's gap. We have no test on such magnets, and in our tests on four magnetic dioxides of actinides HSE06 missed the measured gap by 0.3 eV on average.", "The remaining notes are on the crystal's structure and ground state.", "A partly filled 5f shell has several states in r²SCAN, and a calculation can end in one that is up to 0.1 eV per atom above the lowest, with another gap and another ranking of the magnetic orders.", "The ground state's moments on neptunium are the spins alone, without the orbital moments that spin–orbit coupling brings. The real moments on neptunium, and their order, may be quite different, or they may vanish.", "r²SCAN puts the filled 5f levels of neptunium too high and the empty ones too low, so the real gap may be much wider than r²SCAN's, as it was by 1.5 to 2 eV in our tests of three dioxides.", "With spin–orbit coupling a gap in r²SCAN is usually too narrow, so it needn't be nearer the real one than the gap without.", "r²SCAN can choose the wrong magnetic order, or give one to a crystal that really has none."], "caution": "The crystal's structure or ground state is in some doubt; see the notes after the results.", "structure": {"cell": {"a": 7.434, "b": 7.784, "c": 10.714}, "sites": [["Cs", "4e", 0, 0.25, 0.6166], ["Np", "4a", 0, 0, 0], ["Nb", "4c", 0.25, 0.25, 0.25], ["O", "4e", 0, 0.25, 0.3057], ["O", "4e", 0, 0.25, 0.9264], ["O", "16j", 0.1938, 0.067, 0.1254]], "relaxed_in": "r²SCAN", "starting_structure": "a calculated one from the Alexandria database"}, "values": {"refractive_index_at_long_wavelengths": 2.12, "electronic_permittivity": 4.5, "refractive_index_at_589_nm": 2.21, "refractive_index_at_589_nm_by_polarisation": {"along a": 2.24, "along b": 2.19, "along c": 2.19}, "birefringence_at_long_wavelengths": 0.041, "birefringence_at_589_nm": 0.044, "abbe_number": 17, "onset_of_direct_absorption_at_1_per_μm_eV": 3.8, "onset_above_band_gap_eV": 0.56, "onset_of_direct_absorption_at_10_per_μm_eV": 4.06, "direct_absorption_at_589_nm_per_μm": 0, "efficiency_of_an_ideal_solar_cell_0.5_μm_thick_by_direct_absorption_percent": 0.3}, "ground_state": {"method": "r²SCAN", "program": "dft", "energy_above_hull_meV_per_atom": 0, "magnetic_order": "antiferromagnetic"}, "notes_on_the_results": {"notes": ["Every transition is moved up by 1.42 eV, which makes the least direct gap 3.25 eV, as in HSE06. That is also its band gap, to within 0.02 eV.", "The transition across r²SCAN's least direct gap is forbidden or nearly so: its Kane energy 2|p|²/m is under 0.01 eV. The first transition at that point whose mean Kane energy is 1 eV or more lies 1.30 eV higher.", "Direct absorption that is under 1 per μm, but can still matter in a thick piece, begins at the least direct gap of 3.25 eV.", "The polarisations' onsets lie close together: their spread, from where one reaches 1 per μm to where all do, is 0.06 eV.", "Up to 10 eV, the mean ε₂, smoothed by 0.1 eV, has peaks of 5.0 at 4.8 eV and 5.6 at 6.8 eV.", "The remaining notes are on the crystal's structure and ground state.", "The ground state's band edges weren't searched for again with spin–orbit coupling, so its gap with that may be too wide."]}, "run_times": {"this_property": ["HSE06 single point with band energies, 2 runs (36 atoms, 18 k-points, bands at 8 k-points, spin-polarised): 18 min each on 32 vCPUs (Intel Xeon).", "PBEsol+U single point, 2 runs (36 atoms, 4 k-points, spin-polarised): 34 to 52 s each on 4 vCPUs (Intel Xeon).", "PBEsol+U search for the lowest filling of the orbitals (36 atoms, 4 k-points, spin-polarised, light settings): 2.0 min on 4 vCPUs (Intel Xeon).", "r²SCAN single point with independent-particle optics, 2 runs (36 atoms, 64 k-points, spin-polarised): 1.9 min (1 k-point for the optics, 123 empty bands) and 40 min (192 empty bands, k·p interpolation between the k-points) on 16 vCPUs (Intel Xeon).", "Together these used 30 vCPU-hours."]}}